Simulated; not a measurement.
{"formula": "Cs2CuSbBr6", "space_group": "Fm-3m", "property": "band gap", "method": {"name": "HSE06, without phonons or spin–orbit coupling, but for the values that name the coupling", "program": "dft", "known_error": "In our tests on 80 compounds of Cu or Ag, HSE06 missed the measured gap by 0.35 eV on average, and was usually too narrow."}, "notes": ["HSE06's band edges were sought on its k-mesh, at points where the ground state's bands lie at or near their edges, and where its own levels pointed to a narrower gap. So a place that symmetry doesn't fix is usually taken from those bands, and is only rough.", "The change that spin–orbit coupling makes to the gap is from HSE06 made self-consistent with it.", "Coordinates of k are in the reciprocal axes of the conventional cell.", "The remaining notes are on the crystal's structure and ground state.", "r²SCAN binds monovalent Cu in halides too weakly against divalent Cu and the metal, by 0.3 to 0.5 eV for each Cu atom in our tests against measurement. So it makes the real CuCl, CuBr and CuI unstable, and halides with less Cu too stable."], "structure": {"cell": {"a": 10.853}, "sites": [["Cs", "8c", 0.25, 0.25, 0.25], ["Cu", "4a", 0, 0, 0], ["Sb", "4b", 0.5, 0.5, 0.5], ["Br", "24e", 0.2413, 0, 0]], "relaxed_in": "r²SCAN+rVV10", "starting_structure": "a calculated one from the Alexandria database"}, "values": {"band_gap_eV": 1.14, "gap_type": "indirect", "valence_top_at": "X", "conduction_bottom_at": "L", "least_direct_gap_eV": 2.4, "least_direct_gap_at": "near k = (0.69, 0.46, 0.34)", "band_gap_with_spin_orbit_eV": 1.1, "least_direct_gap_with_spin_orbit_eV": 2.35}, "ground_state": {"method": "r²SCAN+rVV10", "program": "dft", "energy_above_hull_meV_per_atom": 18, "band_gap_eV": 0.47, "band_gap_with_spin_orbit_eV": 0.45, "magnetic_order": "none"}, "run_times": {"this_property": ["HSE06 single point with band energies, 2 runs (10 atoms): 12 s (16 k-points, bands at 2 k-points) and 21 s (4×4×4 k-mesh, bands at 1 k-point) on 16 vCPUs (Intel Xeon).", "HSE06+SOC single point with band energies (10 atoms, 16 k-points, bands at 2 k-points): 86 s on 16 vCPUs (Intel Xeon).", "Together these used 32 vCPU-minutes."]}}